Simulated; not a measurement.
{"formula": "YbClF", "space_group": "P4/nmm", "property": "shifts of the vibrations at Γ with pressure", "method": {"name": "harmonic modes at Γ, from force constants by perturbation theory in r²SCAN, in cells with 2% less and more volume, with the shape and atoms relaxed", "program": "The DFT code, with our own scripts for the modes and their slopes", "known_error": "In our tests on 14 insulators without moments, half of 62 measured slopes, all under 10 cm⁻¹ per GPa, were met within 0.4, and nine in ten within 1.1."}, "notes": ["A Grüneisen parameter is −d ln ν/d ln V, and a slope is that times the frequency over the bulk modulus, both at zero pressure and 0 K.", "In our tests, two codes' Grüneisen parameters differed by up to 0.15 for lines above 170 cm⁻¹, and mostly by up to 0.4 for those from 90 to 150, and none under 90 was compared. For a line near 90 cm⁻¹ that pressure softens fast, they were −5.9 and −4.4.", "Polar modes are taken at their transverse frequencies.", "The values leave out spin–orbit coupling.", "The remaining notes are on the crystal's structure and ground state.", "r²SCAN binds trivalent Yb too weakly, by about 0.6 eV for each Yb atom beyond its usual error, and divalent YbCl₂ by 0.4, in our tests against measurement.", "r²SCAN puts ytterbium's filled 4f states too high, so the real gap may be much wider than r²SCAN's.", "With spin–orbit coupling a gap in r²SCAN is usually too narrow, so it needn't be nearer the real one than the gap without."], "structure": {"origin_choice": 2, "cell": {"a": 3.883, "c": 6.83}, "sites": [["Yb", "2c", 0.25, 0.25, 0.2045], ["Cl", "2c", 0.25, 0.25, 0.6445], ["F", "2a", 0.75, 0.25, 0]], "relaxed_in": "r²SCAN", "starting_structure": "a calculated one from the Materials Project"}, "values": {"highest_mode_slope_cm-1_per_GPa": 5.1, "highest_mode_gruneisen_parameter": 0.96, "least_gruneisen_parameter_of_modes_from_50_cm-1": 0.96, "modes": [{"frequency_cm-1": 78, "symmetry": "Eg", "allowed_in": "Raman", "gruneisen_parameter": 1.2, "slope_cm-1_per_GPa": 1.5, "kinetic_energy_and_motion": "Yb 97%"}, {"frequency_cm-1": 122, "symmetry": "A1g", "allowed_in": "Raman", "gruneisen_parameter": 1.7, "slope_cm-1_per_GPa": 3.4, "kinetic_energy_and_motion": "Yb 98%"}, {"frequency_cm-1": 135, "symmetry": "Eu", "allowed_in": "infrared", "gruneisen_parameter": 2.9, "slope_cm-1_per_GPa": 6.2, "kinetic_energy_and_motion": "Cl 83%, Yb 17%"}, {"frequency_cm-1": 136, "symmetry": "A2u", "allowed_in": "infrared", "gruneisen_parameter": 3.5, "slope_cm-1_per_GPa": 7.6, "kinetic_energy_and_motion": "Cl 73%, Yb 22%"}, {"frequency_cm-1": 188, "symmetry": "Eg", "allowed_in": "Raman", "gruneisen_parameter": 2.36, "slope_cm-1_per_GPa": 7.1, "kinetic_energy_and_motion": "Cl 97%"}, {"frequency_cm-1": 212, "symmetry": "A1g", "allowed_in": "Raman", "gruneisen_parameter": 1.74, "slope_cm-1_per_GPa": 5.9, "kinetic_energy_and_motion": "Cl 98%"}, {"frequency_cm-1": 226, "symmetry": "Eu", "allowed_in": "infrared", "gruneisen_parameter": 1.4, "slope_cm-1_per_GPa": 5.1, "kinetic_energy_and_motion": "F 92%; stretches Yb–F"}, {"frequency_cm-1": 262, "symmetry": "B1g", "allowed_in": "Raman", "gruneisen_parameter": 1.28, "slope_cm-1_per_GPa": 5.3, "kinetic_energy_and_motion": "F 100%; stretches Yb–F"}, {"frequency_cm-1": 330, "symmetry": "Eg", "allowed_in": "Raman", "gruneisen_parameter": 1.11, "slope_cm-1_per_GPa": 5.9, "kinetic_energy_and_motion": "F 99%; stretches Yb–F"}, {"frequency_cm-1": 334, "symmetry": "A2u", "allowed_in": "infrared", "gruneisen_parameter": 0.96, "slope_cm-1_per_GPa": 5.1, "kinetic_energy_and_motion": "F 86%; stretches Yb–F"}], "bulk_modulus_GPa": 63, "percent_change_of_axes_for_1_percent_of_volume": {"a": 0.29, "c": 0.43}}, "ground_state": {"method": "r²SCAN", "program": "dft", "energy_above_hull_meV_per_atom": 0, "magnetic_order": "none"}, "notes_on_the_results": {"notes": ["A separate calculation of its harmonic spectrum, by frozen waves, found no imaginary mode at its own wavevectors."]}, "run_times": {"this_property": ["r²SCAN relaxation in a fixed cell, 7 runs (6 atoms, 384 k-points): from 12 s (1 step) to 29 s (4 steps) on 4 vCPUs (AMD EPYC), summing to 2.5 min.", "r²SCAN DFPT Γ-point phonons with their ground state, 3 runs (6 atoms, 192 k-points): 27 to 55 s each on 16 vCPUs, summing to 2.0 min.", "Together these used 42 vCPU-minutes."]}}